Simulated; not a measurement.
{"property": "capture of carriers at a defect's level", "host": "crystalline InGaZnO₄, with Ga and Zn ordered in rows", "formula": "InGaZnO4", "space_group": "P2/m", "defect": "Al on a site of Ga next to N on a site of O", "symbol": "Al_Ga–N_O", "level": "(+2/+1)", "lies_on": "site 3 of O's 4 kinds (2 Ga and 2 Zn at a mean 2.03 Å in the crystal)", "method": "Every value is calculated by DFT, and not measured, in our plane-wave PAW DFT code. Each is under its method's name: the screened hybrid HSE06; DD-r²SCAN, which is r²SCAN with a share of 1/ε∞ = 0.247 of unscreened exact exchange; the middle-range hybrid HISS; or plain r²SCAN, whose gap is too narrow. The cell has 168 sites, on r²SCAN's lattice, with one mean-value k-point and smooth cutoffs centred on 510 eV (HSE06 and HISS) and 540 eV (DD-r²SCAN and r²SCAN). Each charge's start came from a search of many sites, shapes and spins in r²SCAN and HSE06, on an earlier build. HSE06 relaxed those starts. To find two states that a downhill path joins, one charge's structure is then given the other charge and relaxed. Each method relaxed both states at those spins, and followed each along the line through the minima, with closed shells kept unpolarised. Lower electronic states were searched for at both minima's structures, and not at the other points. The points take a looser SCF tolerance than the default, which moved a test's energy by under 0.2 meV. Where the carrier leaves its orbital on the defect, the difference of the two curves is extended as a straight line. Levels have Kumagai and Oba's correction (Phys. Rev. B 89, 195205), and count from that method's own band edges. The ions beyond the cell are added, as a second vibration that a point charge displaces, to the relaxation energies, Huang–Rhys factors, light, barriers and cross-sections. Cross-sections follow Alkauskas, Yan and Van de Walle (Phys. Rev. B 90, 075202), on each method's anharmonic curves. All take HSE06's electron–phonon coupling with the bands within 26 meV of the edge, uncorrected for the cell's charge, and a point charge's Sommerfeld factor at HSE06's harmonic mean mass. That analysis is by our own code. There is no spin–orbit coupling, dispersion term, vibrational entropy or narrowing of the gap by vibrations.", "lab_check": {"result": "This kind missed most of the marks that were set before it was compared with measurements. Only its levels passed. The figures are HSE06's, mostly for Si, Ge and GaN, and no gate oxide or silicon nitride was checked.", "levels": "Passed in HSE06 and DD-r²SCAN, and missed in the other two. 55 of 57 were found, and missed by 0.13 eV on average (10% of the gap), and by up to 0.67. DD-r²SCAN's missed by 0.13, HISS's by 0.18 and r²SCAN's by 0.28. Differences within a host missed by 0.14 eV, which is 90% of their mean size, though those over 0.2 eV had the right sign in 93% of pairs. The only three in oxides (Ga₂O₃ and ZnO) were all about 0.4 eV too shallow (34 to 71% of their depth). HSE06's gaps of GaN and AlN are 8% too narrow, and the other hybrids' 5 to 16% too wide. Oxides' gaps may be further off.", "relaxation_energies": "Missed. 20 were too large by 0.17 eV on average (53% of the measured mean), as an offset and not a factor, and the other hybrids' were larger still. In GaN about 0.07 eV of that comes from how the measured ones are defined. Changes within a host were good to 28%, and those over 0.1 eV had the right sign in 96% of pairs. Ten phonon energies were 37% too low, largely as they leave out the ions beyond the cell.", "light": "Missed. All 16 energies were too low, by 0.45 eV on average (17%; DD-r²SCAN's missed by 12% and HISS's by 11%) and by up to 1.3 in ZnO, though changes over 0.2 eV within a host all had the right sign. Ten widths in GaN were within 11% on average, but their order was unreliable.", "cross_sections": "Missed badly. 30 of 44 got a value. The 16 that release under three times their relaxation energy were off by a median factor of 10, and by up to 10⁵. The other 14 were off by a median factor of about 6,000, and by up to 10¹⁰ or more, nearly all too low, as were all 7 at attractive centres.", "barriers": "Missed. The cross-sections' own had a value for only 11, which missed by 0.02 eV on average, or as much as their size. Of the 16 classical barriers on the curves, 8 were under 0.1 eV, and the rest were 0.12 to 2.3 eV. So a high barrier or a small cross-section here doesn't show that the real capture is slow."}, "known_error": "A random sample, of 69 levels of 25 defects, was repeated in HSE06 in a cell about twice as large, at one k-point. In gaps over 2 eV the levels moved by 0.3% of the gap on average, the relaxation energies by 1.5% of their mean and the barriers by 5% of theirs. In narrower gaps those were 1.3%, 7% and 27%, the last mostly in a few cases. Cross-sections typically moved under twofold, but at worst by over 10⁵ (in Ge). By the later, fuller set of those repeats, about one in nine distances between the minima, and one in seven Huang–Rhys factors, moved by 10% or more. Searching 26 crossings in all coordinates changed their barriers by about 20% of their mean, and lowered 5 by over 0.1 eV. In a small cell, VASP's HSE06 repeated 172 sums of the two relaxation energies to 0.3% of their mean in the wider gaps, and to 0.5% in the narrower. In one more it ended in another electronic state, and was 55% higher. A barrier that rests on an extended curve is rough. Searching 61 defects again, with three times the random moves, found a lower state at 7 of their 183 stable charges (4%).", "definitions": "Q is the mass-weighted distance along the straight line from the higher charge's minimum (x = 0) to the lower's (x = 1). A charge's relaxation energy is its energy at the other's structure above its own minimum. Its phonon energy is from the cell's curvature along Q about that minimum, and its Huang–Rhys factor counts the phonons in its relaxation. A barrier on the curves is the least classical energy at which the two states meet, with the carrier at its band's edge. Tunnelling or a crossing off the line can make a real activation energy far lower, and a repulsive centre's field adds to it. Marcus's is (released − λ)²/4λ, for the mean relaxation energy λ, where the two are within twofold. A capture is inverted if it releases more than the final charge's relaxation energy. Light's energies are vertical ones, between the level and that band's edge. They're given where they lie in the gap and both charges keep the carrier on the defect, and don't show that it glows. A width is at half height, for a Gaussian. It takes one vibration along the line for all those in the cell, and so is narrower than they would give wherever soft and stiff ones both take part. A cross-section is for direct capture by many phonons alone, into one final structure, and is the coefficient over √(3kT/m), with the density-of-states mass. It leaves out capture through excited or hydrogen-like states, other vibrations, Auger capture and light, so a real one can be far larger. The carrier is taken to be in its band, though many oxides trap holes by themselves. A host's atom between the sites, with an empty site beside it, has sometimes just swung aside by about 1 Å, with its bonds whole. A small v is a vacancy.", "notes_with_values_in_HSE06_unless_they_name_another_method": ["Some of these results are doubtful; see the notes after them."], "band_gap_eV": {"HSE06": 3.02, "DD-r²SCAN": 4.08, "HISS": 4.04, "r²SCAN": 1.79}, "level_above_valence_band_eV": {"HSE06": 1.09, "DD-r²SCAN": 1.7, "HISS": 1.68, "r²SCAN": 0.14}, "distance_between_the_minima_u½Å": {"HSE06": 2.89, "DD-r²SCAN": 4.4, "HISS": 3.72, "r²SCAN": 2.74}, "longest_move_of_an_atom_Å": {"HSE06": 0.15, "DD-r²SCAN": 0.34, "HISS": 0.23, "r²SCAN": 0.13}, "part_of_each_relaxation_energy_from_ions_beyond_the_cell_eV": 0.26, "states": [{"charge": 2, "net_spin_μB": 1, "structure_in_HSE06": "One O lies between the sites, with 1 N at 1.35 Å, 1 Al at 1.99 Å, 1 In at 2.28 Å, 4 O at 2.75 to 2.84 Å and 1 Ga at 2.87 Å. One Al lies 0.45 Å from a 5-fold site of Ga, with 4 O at 1.74 to 1.99 Å and 1 N at 1.89 Å. One N lies 0.46 Å from a 4-fold site of O, with 1 O at 1.35 Å, 1 Al at 1.89 Å, 1 Ga at 2.04 Å and 1 Zn at 2.29 Å. A 4-fold site of O is empty, 1.08 Å from the O, 2.36 Å from the Al and 2.40 Å from the N.", "relaxation_is_a_rough_one_from_an_extended_curve_in": "r²SCAN", "relaxation_energy_eV": {"HSE06": 1.3, "DD-r²SCAN": 1.44, "HISS": 1.53, "r²SCAN": 1.03}, "phonon_energy_meV": {"HSE06": 35, "DD-r²SCAN": 25, "HISS": 29, "r²SCAN": 33}, "Huang_Rhys_factor": {"HSE06": 33.0, "DD-r²SCAN": 51.0, "HISS": 47.0, "r²SCAN": 27.0}}, {"charge": 1, "net_spin_μB": 0, "structure_in_HSE06": "One Al lies 0.33 Å from a 5-fold site of Ga, with 4 O at 1.77 to 1.88 Å and 1 N at 1.86 Å. One N lies 0.35 Å from a 4-fold site of O, with 1 O at 1.54 Å, 1 Al at 1.86 Å, 1 Ga at 1.95 Å and 1 Zn at 2.02 Å. Those two atoms are 1.86 Å apart. Of the host's other atoms, these have drawn apart: O–In from 2.21 to 3.12 Å.", "relaxation_energy_eV": {"HSE06": 1.5, "DD-r²SCAN": 1.62, "HISS": 1.7, "r²SCAN": 1.26}, "phonon_energy_meV": {"HSE06": 36, "DD-r²SCAN": 25, "HISS": 31, "r²SCAN": 32}, "Huang_Rhys_factor": {"HSE06": 38.0, "DD-r²SCAN": 57.0, "HISS": 50.0, "r²SCAN": 35.0}}], "electron_capture": {"reaction": "Al_Ga–N_O(+2) + e⁻ → Al_Ga–N_O(+1)", "centre": "attractive", "energy_released_eV": {"HSE06": 1.93, "DD-r²SCAN": 2.38, "HISS": 2.37, "r²SCAN": 1.65}, "barrier_rests_on_an_extended_curve_in": "r²SCAN", "barrier_on_the_curves_eV": {"HSE06": 0.03, "HISS": 0.07, "r²SCAN": 0.03}, "Marcus's_barrier_eV": {"HSE06": 0.05, "DD-r²SCAN": 0.12, "HISS": 0.09, "r²SCAN": 0.05}, "emitted_light_eV": {"HSE06": 0.43, "DD-r²SCAN": 0.76, "HISS": 0.66, "r²SCAN": 0.38}, "its_width_at_0_K_eV": {"DD-r²SCAN": 0.52}, "absorbed_light_that_frees_the_carrier_eV": {"DD-r²SCAN": 3.82, "HISS": 3.9}, "doubts_on_the_cross_section": "An attractive centre often captures much faster through its hydrogen-like states.", "direct_multiphonon_cross_section_at_300_K_cm²": {"HSE06": 3.9e-16, "HISS": 2.1e-16, "r²SCAN": 4e-16}, "its_range_among_the_hybrids_in_decades": 0.3, "in_HSE06": {"coupling_eV_per_u½Å": 0.0027, "coupling_taken_at": "Al_Ga–N_O(+1)", "Sommerfeld_factor_at_300_K": 14.0, "coefficient_at_300_K_cm³_per_s": 9e-09, "cross_section_cm²": {"150 K": 6.2e-16, "450 K": 2.9e-16}, "its_activation_energy_near_300_K_eV": -0.02}}, "hole_capture": {"reaction": "Al_Ga–N_O(+1) + h⁺ → Al_Ga–N_O(+2)", "centre": "repulsive", "energy_released_eV": {"HSE06": 1.09, "DD-r²SCAN": 1.7, "HISS": 1.68, "r²SCAN": 0.14}, "barrier_rests_on_an_extended_curve_in": "DD-r²SCAN, HISS and r²SCAN", "barrier_on_the_curves_eV": {"HSE06": 0.01, "DD-r²SCAN": 0.02, "HISS": 0.0}, "Marcus's_barrier_eV": {"HSE06": 0.02, "DD-r²SCAN": 0.0, "HISS": 0.0, "r²SCAN": 0.22}, "emitted_light_eV": {"DD-r²SCAN": 0.26, "HISS": 0.15}, "absorbed_light_that_frees_the_carrier_eV": {"HSE06": 2.59, "DD-r²SCAN": 3.32, "HISS": 3.38, "r²SCAN": 1.41}, "direct_multiphonon_cross_section_at_300_K_cm²": {"HSE06": 3.2e-18, "HISS": 6.9e-18, "r²SCAN": 1.2e-21}, "its_range_among_the_hybrids_in_decades": 0.3, "in_HSE06": {"coupling_eV_per_u½Å": 0.017, "coupling_taken_at": "Al_Ga–N_O(+2)", "Sommerfeld_factor_at_300_K": 0.00055, "coefficient_at_300_K_cm³_per_s": 2.6e-11, "cross_section_cm²": {"150 K": 3.5e-19, "450 K": 8.2e-18}, "its_activation_energy_near_300_K_eV": 0.07}}, "agreement_between_methods": {"the_level_lies": {"in the gap's lower half": "HSE06, DD-r²SCAN, HISS and r²SCAN"}, "the_lower_barrier_on_the_curves_is": {"neither, within 0.05 eV or both too high": "HSE06", "the hole's": "DD-r²SCAN and HISS", "the electron's": "r²SCAN"}, "the_electron's_capture_is": {"inverted": "HSE06, DD-r²SCAN, HISS and r²SCAN"}, "the_hole's_capture_is": {"not inverted": "HSE06 and r²SCAN", "inverted": "DD-r²SCAN and HISS"}, "range_of_λ_among_the_hybrids_as_percent_of_its_mean": 14}, "atoms_in_HSE06": {"orbital_that_takes_the_carrier": "By Löwdin's projections at x = 0.5 and one k-point, which can make like atoms differ, it has 46% on N1 (mostly p), 31% on O1 (mostly p) and 5% on Zn1 (mostly s), and 1% on the half of the atoms that is furthest from the defect.", "bonds_and_near_distances_that_change_most_Å_from_+2_to_+1": ["Zn1–N1 2.295 → 2.015", "O1–N1 1.355 → 1.545", "Zn1–O8 2.275 → 2.410", "Ga2–O2 2.325 → 2.213", "O1–Al1 1.986 → 1.876", "In1–O1 2.280 → 2.171"], "columns": "atom | place at x = 0, in Å from the defect's middle | move to x = 1, in Å | moments at x = 0 and 1, in μB | Bader charges likewise", "nearest_atoms": ["Al1 | -0.05 0.76 -1.15 | 0.02 -0.11 0.09 | 0.02 0.00 | 2.56 2.56", "N1 | 0.07 -1.04 -0.59 | -0.07 -0.12 -0.04 | 0.46 0.00 | -0.74 -1.11", "O1 | 0.01 -0.29 0.54 | -0.02 0.06 0.06 | 0.35 0.00 | -0.79 -1.02", "O2 | 1.50 1.54 -1.00 | 0.01 -0.02 -0.05 | 0.00 0.00 | -1.49 -1.48", "O3 | -1.58 1.57 -0.90 | 0.01 -0.02 -0.02 | 0.00 0.00 | -1.49 -1.48", "O4 | -0.01 0.61 -2.95 | 0.00 -0.03 0.03 | 0.00 0.00 | -1.46 -1.45", "Ga1 | 1.66 -2.33 -0.64 | -0.04 0.08 -0.01 | 0.03 0.00 | 1.94 1.93", "In1 | -0.03 -1.50 2.47 | -0.01 0.04 -0.09 | 0.01 0.00 | 1.98 1.99", "Zn1 | -1.79 -2.37 -0.65 | 0.12 0.09 0.03 | 0.05 0.00 | 1.34 1.31", "In2 | -1.82 1.57 2.48 | 0.01 -0.03 -0.04 | 0.00 0.00 | 1.95 1.95", "In3 | 1.79 1.59 2.51 | -0.02 -0.03 -0.05 | 0.00 0.00 | 1.95 1.95", "O5 | -0.04 2.36 3.24 | 0.00 -0.01 -0.01 | 0.00 0.00 | -1.29 -1.29", "O6 | 1.64 -2.38 1.28 | 0.03 0.00 0.01 | 0.00 0.00 | -1.33 -1.33", "O7 | -1.66 -2.35 1.31 | -0.06 -0.02 0.06 | 0.02 0.00 | -1.29 -1.30", "Ga2 | 1.62 1.55 -3.32 | -0.01 -0.02 0.06 | 0.00 0.00 | 1.99 1.99", "O8 | -1.73 -2.32 -2.92 | -0.02 -0.01 -0.11 | 0.01 0.00 | -1.33 -1.33"]}, "curves_in_HSE06": {"columns": "x | Q in u½Å | the cell's energy in eV above its own minimum, of Al_Ga–N_O(+2) | of Al_Ga–N_O(+1). Brackets mark a point that the curve leaves out, as one charge's electrons are changing their state there or before it, and a dash one that wasn't obtained.", "points": ["-1.30 | -3.77 | 2.622 | –", "-0.98 | -2.85 | 1.421 | (4.270)", "-0.67 | -1.93 | 0.619 | (3.247)", "-0.34 | -1.00 | 0.157 | 2.216", "0.00 | 0.00 | 0.000 | 1.235", "0.25 | 0.72 | 0.075 | 0.697", "0.50 | 1.45 | 0.289 | 0.311", "0.75 | 2.17 | 0.622 | 0.078", "1.00 | 2.89 | 1.041 | 0.000", "1.33 | 3.86 | (1.567) | 0.146", "1.68 | 4.84 | – | 0.612", "2.01 | 5.81 | – | 1.418", "2.35 | 6.78 | – | 2.627"]}, "host_crystal": {"primitive_cell_Å": ["6.6346 0.0248 0.0275", "-1.6479 2.8543 0.0000", "1.6985 0.9806 8.6074"], "supercell_matrix": [[-2, -3, 1], [0, 3, -1], [-1, -3, -1]], "nearest_image_Å": 13.2, "means_over_directions_in_r²SCAN": {"optical_permittivity": 4.05, "static_permittivity": 11.9, "mean_longitudinal_optical_phonon_meV": 70}, "masses_of_one_band_and_valley_in_HSE06": {"electron": {"density_of_states": 0.25, "harmonic_mean": 0.25}, "hole": {"density_of_states": 2.1, "harmonic_mean": 1.7}}}, "notes_on_the_results": {"notes_with_values_in_HSE06_unless_they_name_another_method": ["This Al_Ga–N_O(+2) lies 0.20 eV above the lowest that was found at that charge, which lies on site 1 of O's 4 kinds (2 Ga and 2 Zn at a mean 1.99 Å in the crystal). The level between the two charges' lowest states, which needs a change of site, is at 1.30 eV from the valence band's edge.", "Al_Ga–N_O(+1) is never the lowest charge (a negative U), by at least 0.17 eV: +2 and 0 are equal at 1.12 eV from the valence band's edge, though their lowest states and its own aren't all on one kind of site.", "In r²SCAN the search's lowest Al_Ga–N_O(+1) had a net spin of 2 μB, but that method's values here are at HSE06's spin.", "In DD-r²SCAN an atom ended over 0.25 Å from its start, so the values are for another structure than HSE06's."]}, "run_times": ["HSE06 relaxation and search for lower electronic states in our DFT code, 4 runs (168 atoms): 25 to 37 s each on one H100.", "HSE06 in our DFT code: both charges' relaxations, the points of both curves, and the searches for lower electronic states (168 atoms): 199 s on one H100.", "HSE06 relaxation of the perfect supercell, and band edges in the primitive cell, in our DFT code (168 atoms): 20 s on one H200.", "HSE06 electron–phonon couplings with the band edges in our DFT code (168 atoms): 170 s on one H100.", "DD-r²SCAN in our DFT code: both charges' relaxations, the points of both curves, and the searches for lower electronic states (168 atoms): 295 s on one H100.", "DD-r²SCAN relaxation of the perfect supercell, and band edges in the primitive cell, in our DFT code (168 atoms): 27 s on one H200.", "HISS in our DFT code: both charges' relaxations, the points of both curves, and the searches for lower electronic states (168 atoms): 322 s on one H100.", "HISS relaxation of the perfect supercell, and band edges in the primitive cell, in our DFT code (168 atoms): 41 s on one H200.", "r²SCAN in our DFT code: both charges' relaxations, the points of both curves, and the searches for lower electronic states (168 atoms): 1,085 s on 32 vCPUs (AMD EPYC 9755).", "r²SCAN relaxation of the perfect supercell, and band edges in the primitive cell, in our DFT code (168 atoms): 18 s on 32 vCPUs (AMD EPYC)."]}